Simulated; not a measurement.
{"property": "capture of carriers at a defect's level", "host": "β-Ga₂O₃", "formula": "Ga2O3", "space_group": "C2/m", "defect": "F on a site of O next to a vacancy of Ga", "symbol": "F_O–v_Ga", "level": "(+1/0)", "lies_on": "site 1 of Ga's 2 kinds (4 O at a mean 1.84 Å in the crystal) and site 1 of O's 3 kinds (3 Ga at a mean 1.91 Å in the crystal)", "method": "Every value is calculated by DFT, and not measured, in our plane-wave PAW DFT code. Each is under its method's name: the screened hybrid HSE06; DD-r²SCAN, which is r²SCAN with a share of 1/ε∞ = 0.265 of unscreened exact exchange; the middle-range hybrid HISS; or plain r²SCAN, whose gap is too narrow. The cell has 170 sites, on r²SCAN's lattice, with one mean-value k-point and smooth cutoffs centred on 510 eV (HSE06 and HISS) and 570 eV (DD-r²SCAN and r²SCAN). Each charge's start came from a search of many sites, shapes and spins in r²SCAN and HSE06, on an earlier build. HSE06 relaxed those starts. To find two states that a downhill path joins, one charge's structure is then given the other charge and relaxed. Each method relaxed both states at those spins, and followed each along the line through the minima, with closed shells kept unpolarised. Lower electronic states were searched for at both minima's structures, and not at the other points. The points take a looser SCF tolerance than the default, which moved a test's energy by under 0.2 meV. Where the carrier leaves its orbital on the defect, the difference of the two curves is extended as a straight line. Levels have Kumagai and Oba's correction (Phys. Rev. B 89, 195205), and count from that method's own band edges. The ions beyond the cell are added, as a second vibration that a point charge displaces, to the relaxation energies, Huang–Rhys factors, light, barriers and cross-sections. Cross-sections follow Alkauskas, Yan and Van de Walle (Phys. Rev. B 90, 075202), on each method's anharmonic curves. All take HSE06's electron–phonon coupling with the bands within 26 meV of the edge, uncorrected for the cell's charge, and a point charge's Sommerfeld factor at HSE06's harmonic mean mass. That analysis is by our own code. There is no spin–orbit coupling, dispersion term, vibrational entropy or narrowing of the gap by vibrations.", "lab_check": {"result": "This kind missed most of the marks that were set before it was compared with measurements. Only its levels passed. The figures are HSE06's, mostly for Si, Ge and GaN, and no gate oxide or silicon nitride was checked.", "levels": "Passed in HSE06 and DD-r²SCAN, and missed in the other two. 55 of 57 were found, and missed by 0.13 eV on average (10% of the gap), and by up to 0.67. DD-r²SCAN's missed by 0.13, HISS's by 0.18 and r²SCAN's by 0.28. Differences within a host missed by 0.14 eV, which is 90% of their mean size, though those over 0.2 eV had the right sign in 93% of pairs. The only three in oxides (Ga₂O₃ and ZnO) were all about 0.4 eV too shallow (34 to 71% of their depth). HSE06's gaps of GaN and AlN are 8% too narrow, and the other hybrids' 5 to 16% too wide. Oxides' gaps may be further off.", "relaxation_energies": "Missed. 20 were too large by 0.17 eV on average (53% of the measured mean), as an offset and not a factor, and the other hybrids' were larger still. In GaN about 0.07 eV of that comes from how the measured ones are defined. Changes within a host were good to 28%, and those over 0.1 eV had the right sign in 96% of pairs. Ten phonon energies were 37% too low, largely as they leave out the ions beyond the cell.", "light": "Missed. All 16 energies were too low, by 0.45 eV on average (17%; DD-r²SCAN's missed by 12% and HISS's by 11%) and by up to 1.3 in ZnO, though changes over 0.2 eV within a host all had the right sign. Ten widths in GaN were within 11% on average, but their order was unreliable.", "cross_sections": "Missed badly. 30 of 44 got a value. The 16 that release under three times their relaxation energy were off by a median factor of 10, and by up to 10⁵. The other 14 were off by a median factor of about 6,000, and by up to 10¹⁰ or more, nearly all too low, as were all 7 at attractive centres.", "barriers": "Missed. The cross-sections' own had a value for only 11, which missed by 0.02 eV on average, or as much as their size. Of the 16 classical barriers on the curves, 8 were under 0.1 eV, and the rest were 0.12 to 2.3 eV. So a high barrier or a small cross-section here doesn't show that the real capture is slow."}, "known_error": "A random sample, of 69 levels of 25 defects, was repeated in HSE06 in a cell about twice as large, at one k-point. In gaps over 2 eV the levels moved by 0.3% of the gap on average, the relaxation energies by 1.5% of their mean and the barriers by 5% of theirs. In narrower gaps those were 1.3%, 7% and 27%, the last mostly in a few cases. Cross-sections typically moved under twofold, but at worst by over 10⁵ (in Ge). By the later, fuller set of those repeats, about one in nine distances between the minima, and one in seven Huang–Rhys factors, moved by 10% or more. Searching 26 crossings in all coordinates changed their barriers by about 20% of their mean, and lowered 5 by over 0.1 eV. In a small cell, VASP's HSE06 repeated 172 sums of the two relaxation energies to 0.3% of their mean in the wider gaps, and to 0.5% in the narrower. In one more it ended in another electronic state, and was 55% higher. A barrier that rests on an extended curve is rough. Searching 61 defects again, with three times the random moves, found a lower state at 7 of their 183 stable charges (4%).", "definitions": "Q is the mass-weighted distance along the straight line from the higher charge's minimum (x = 0) to the lower's (x = 1). A charge's relaxation energy is its energy at the other's structure above its own minimum. Its phonon energy is from the cell's curvature along Q about that minimum, and its Huang–Rhys factor counts the phonons in its relaxation. A barrier on the curves is the least classical energy at which the two states meet, with the carrier at its band's edge. Tunnelling or a crossing off the line can make a real activation energy far lower, and a repulsive centre's field adds to it. Marcus's is (released − λ)²/4λ, for the mean relaxation energy λ, where the two are within twofold. A capture is inverted if it releases more than the final charge's relaxation energy. Light's energies are vertical ones, between the level and that band's edge. They're given where they lie in the gap and both charges keep the carrier on the defect, and don't show that it glows. A width is at half height, for a Gaussian. It takes one vibration along the line for all those in the cell, and so is narrower than they would give wherever soft and stiff ones both take part. A cross-section is for direct capture by many phonons alone, into one final structure, and is the coefficient over √(3kT/m), with the density-of-states mass. It leaves out capture through excited or hydrogen-like states, other vibrations, Auger capture and light, so a real one can be far larger. The carrier is taken to be in its band, though many oxides trap holes by themselves. A host's atom between the sites, with an empty site beside it, has sometimes just swung aside by about 1 Å, with its bonds whole. A small v is a vacancy.", "notes_with_values_in_HSE06_unless_they_name_another_method": ["In this host HSE06 traps a hole with no defect, about 0.24 eV from its band's edge. So a defect binds one only by as much as its level is deeper than that.", "Some of these results are doubtful; see the notes after them."], "band_gap_eV": {"HSE06": 4.21, "DD-r²SCAN": 5.54, "HISS": 5.39, "r²SCAN": 3.02}, "level_above_valence_band_eV": {"HSE06": 1.11, "DD-r²SCAN": 1.91, "HISS": 1.74, "r²SCAN": 0.32}, "distance_between_the_minima_u½Å": {"HSE06": 2.45, "DD-r²SCAN": 2.52, "HISS": 2.57, "r²SCAN": 2.21}, "longest_move_of_an_atom_Å": {"HSE06": 0.14, "DD-r²SCAN": 0.15, "HISS": 0.15, "r²SCAN": 0.13}, "part_of_each_relaxation_energy_from_ions_beyond_the_cell_eV": 0.3, "states": [{"charge": 1, "net_spin_μB": 3, "structure_in_HSE06": "One F lies on a 3-fold site of O, with 2 Ga at 1.96 Å and 1 O at 2.54 Å. A 4-fold site of Ga is empty, 1.91 Å from the F.", "relaxation_is_a_rough_one_from_an_extended_curve_in": "r²SCAN", "relaxation_energy_eV": {"HSE06": 1.2, "DD-r²SCAN": 1.37, "HISS": 1.44, "r²SCAN": 0.88}, "phonon_energy_meV": {"HSE06": 36, "DD-r²SCAN": 37, "HISS": 37, "r²SCAN": 33}, "Huang_Rhys_factor": {"HSE06": 29.0, "DD-r²SCAN": 33.0, "HISS": 34.0, "r²SCAN": 21.0}}, {"charge": 0, "net_spin_μB": 2, "structure_in_HSE06": "One F lies on a 3-fold site of O, with 2 Ga at 1.96 Å and 1 O at 2.53 Å. A 4-fold site of Ga is empty, 1.93 Å from the F.", "relaxation_energy_eV": {"HSE06": 1.32, "DD-r²SCAN": 1.46, "HISS": 1.52, "r²SCAN": 0.97}, "phonon_energy_meV": {"HSE06": 40, "DD-r²SCAN": 41, "HISS": 41, "r²SCAN": 39}, "Huang_Rhys_factor": {"HSE06": 29.0, "DD-r²SCAN": 32.0, "HISS": 33.0, "r²SCAN": 21.0}}], "electron_capture": {"reaction": "F_O–v_Ga(+1) + e⁻ → F_O–v_Ga(0)", "centre": "attractive", "energy_released_eV": {"HSE06": 3.1, "DD-r²SCAN": 3.64, "HISS": 3.65, "r²SCAN": 2.71}, "barrier_rests_on_an_extended_curve_in": "HSE06, DD-r²SCAN, HISS and r²SCAN", "barrier_on_the_curves_eV": {"r²SCAN": "0.8 to 1.6, by where the extension begins"}, "Marcus's_barrier_eV": {"HSE06": 0.67, "DD-r²SCAN": 0.87, "HISS": 0.79, "r²SCAN": 0.86}, "emitted_light_eV": {"HSE06": 1.78, "DD-r²SCAN": 2.18, "HISS": 2.13, "r²SCAN": 1.74}, "its_width_at_0_K_eV": {"HSE06": 0.55, "DD-r²SCAN": 0.61, "HISS": 0.62, "r²SCAN": 0.47}, "absorbed_light_that_frees_the_carrier_eV": {"DD-r²SCAN": 5.01, "HISS": 5.09}, "doubts_on_the_cross_section": "An attractive centre often captures much faster through its hydrogen-like states.", "direct_multiphonon_cross_section_at_300_K_cm²": {"HSE06": 3.3e-21, "DD-r²SCAN": 1.1e-22, "HISS": 2.1e-22}, "its_range_among_the_hybrids_in_decades": 1.5, "in_HSE06": {"coupling_eV_per_u½Å": 0.016, "coupling_taken_at": "F_O–v_Ga(0)", "Sommerfeld_factor_at_300_K": 7.7, "coefficient_at_300_K_cm³_per_s": 7.4e-14, "cross_section_cm²": {"150 K": 3.9e-22, "450 K": 3.5e-20}, "its_activation_energy_near_300_K_eV": 0.13}}, "hole_capture": {"reaction": "F_O–v_Ga(0) + h⁺ → F_O–v_Ga(+1)", "centre": "neutral", "energy_released_eV": {"HSE06": 1.11, "DD-r²SCAN": 1.91, "HISS": 1.74, "r²SCAN": 0.32}, "barrier_rests_on_an_extended_curve_in": "DD-r²SCAN and r²SCAN", "barrier_on_the_curves_eV": {"HSE06": 0.0, "DD-r²SCAN": 0.06, "HISS": 0.02}, "Marcus's_barrier_eV": {"HSE06": 0.0, "DD-r²SCAN": 0.04, "HISS": 0.01, "r²SCAN": 0.1}, "emitted_light_eV": {"DD-r²SCAN": 0.54, "HISS": 0.3}, "absorbed_light_that_frees_the_carrier_eV": {"HSE06": 2.43, "DD-r²SCAN": 3.36, "HISS": 3.26, "r²SCAN": 1.28}, "doubts_on_the_cross_section": "The coupling along the line is very weak, as it is where symmetry forbids it, so other vibrations, or a band just past the edge, may carry the capture.", "direct_multiphonon_cross_section_at_300_K_cm²": {"HSE06": 5.9e-18, "DD-r²SCAN": 1.5e-18, "HISS": 4.3e-18, "r²SCAN": 1.4e-19}, "its_range_among_the_hybrids_in_decades": 0.6, "in_HSE06": {"coupling_eV_per_u½Å": 0.0005, "coupling_taken_at": "F_O–v_Ga(+1)", "Sommerfeld_factor_at_300_K": 1.0, "coefficient_at_300_K_cm³_per_s": 3.6e-11, "cross_section_cm²": {"150 K": 9.4e-18, "450 K": 4.3e-18}, "its_activation_energy_near_300_K_eV": -0.02}}, "agreement_between_methods": {"the_level_lies": {"in the gap's lower half": "HSE06, DD-r²SCAN, HISS and r²SCAN"}, "the_lower_barrier_on_the_curves_is": {"the hole's": "HSE06, DD-r²SCAN and HISS"}, "the_electron's_capture_is": {"inverted": "HSE06, DD-r²SCAN, HISS and r²SCAN"}, "the_hole's_capture_is": {"not inverted": "HSE06 and r²SCAN", "inverted": "DD-r²SCAN and HISS"}, "range_of_λ_among_the_hybrids_as_percent_of_its_mean": 16}, "atoms_in_HSE06": {"orbital_that_takes_the_carrier": "By Löwdin's projections at x = 0.5 and one k-point, which can make like atoms differ, it has 74% on O3 (mostly p), 6% on O4 (mostly p) and 5% on O5 (mostly p), and 4% on the half of the atoms that is furthest from the defect.", "bonds_and_near_distances_that_change_most_Å_from_+1_to_0": ["O3–Ga4 2.057 → 1.920", "O3–Ga5 2.054 → 1.919", "Ga3–O3 2.007 → 1.879", "Ga3–O7 1.912 → 1.989", "O8–Ga4 1.906 → 1.976", "Ga6–O4 2.090 → 2.022", "O3–O1 3.032 → 3.084", "O3–O2 3.040 → 3.089", "O2–O1 2.976 → 3.009"], "shortest_distances_between_a_vacancy's_neighbours_Å": ["O–O 2.98 → 3.01 (3.04 in the perfect crystal)", "O–O 3.03 → 3.08 (2.96 in the perfect crystal)", "O–O 3.04 → 3.09 (2.96 in the perfect crystal)", "O–F 3.07 → 3.07 (2.95 in the perfect crystal)", "O–F 3.08 → 3.08 (2.95 in the perfect crystal)", "O–F 3.42 → 3.44 (3.20 in the perfect crystal)"], "columns": "atom | place at x = 0, in Å from the defect's middle | move to x = 1, in Å | moments at x = 0 and 1, in μB | Bader charges likewise", "nearest_atoms": ["F1 | -0.23 0.00 -0.93 | -0.01 0.01 -0.01 | 0.00 0.00 | -0.79 -0.78", "O1 | 1.22 1.49 1.34 | 0.03 0.02 -0.05 | 0.84 0.83 | -0.74 -0.73", "O2 | 1.23 -1.49 1.33 | 0.03 -0.01 -0.04 | 0.84 0.83 | -0.73 -0.73", "Ga1 | 0.13 1.55 -2.07 | 0.00 0.01 0.00 | 0.00 0.00 | 2.08 2.08", "Ga2 | 0.13 -1.55 -2.08 | 0.00 0.01 0.00 | 0.00 0.00 | 2.08 2.08", "O3 | -1.22 0.01 2.34 | 0.01 0.00 0.01 | 0.81 0.00 | -0.77 -1.30", "Ga3 | -3.04 0.00 1.48 | 0.14 0.00 0.03 | 0.01 0.00 | 2.05 2.04", "Ga4 | -1.27 -1.57 3.66 | -0.02 0.11 -0.07 | 0.01 0.00 | 2.05 2.04", "Ga5 | -1.28 1.57 3.67 | -0.02 -0.11 -0.07 | 0.01 0.00 | 2.05 2.04", "O4 | -3.15 -1.51 2.96 | -0.05 -0.08 0.00 | 0.04 0.00 | -1.32 -1.35", "O5 | -3.16 1.52 2.96 | -0.05 0.08 0.00 | 0.04 0.00 | -1.33 -1.35", "O6 | -1.56 0.00 4.79 | -0.06 0.00 0.08 | 0.04 0.00 | -1.32 -1.35", "Ga6 | -3.00 -3.04 1.54 | -0.01 0.01 0.02 | 0.00 0.00 | 2.05 2.05", "O7 | -4.93 0.00 1.22 | 0.06 0.00 0.01 | 0.00 0.00 | -1.34 -1.33", "O8 | -1.60 -3.06 4.81 | 0.02 0.04 -0.03 | 0.00 0.00 | -1.34 -1.34"]}, "curves_in_HSE06": {"columns": "x | Q in u½Å | the cell's energy in eV above its own minimum, of F_O–v_Ga(+1) | of F_O–v_Ga(0). Brackets mark a point that the curve leaves out, as one charge's electrons are changing their state there or before it, and a dash one that wasn't obtained.", "points": ["-1.71 | -4.19 | 2.593 | –", "-1.25 | -3.05 | 1.394 | –", "-0.81 | -1.98 | 0.595 | –", "-0.39 | -0.95 | 0.138 | (1.598)", "0.00 | 0.00 | 0.000 | 1.022", "0.25 | 0.61 | 0.058 | 0.600", "0.50 | 1.22 | 0.232 | 0.274", "0.75 | 1.83 | 0.518 | 0.070", "1.00 | 2.45 | 0.902 | 0.000", "1.35 | 3.31 | (1.357) | 0.150", "1.70 | 4.17 | – | 0.613", "2.05 | 5.02 | – | 1.415", "2.40 | 5.88 | – | 2.618"]}, "host_crystal": {"primitive_cell_Å": ["0.0000 3.0398 0.0000", "-1.3888 0.0000 5.6410", "6.1283 -1.5199 0.0022"], "supercell_matrix": [[-2, -2, -1], [-4, 1, 0], [1, -1, -2]], "nearest_image_Å": 12.6, "means_over_directions_in_r²SCAN": {"optical_permittivity": 3.78, "static_permittivity": 11.0, "mean_longitudinal_optical_phonon_meV": 80}, "masses_of_one_band_and_valley_in_HSE06": {"electron": {"density_of_states": 0.27, "harmonic_mean": 0.27}, "hole": {"density_of_states": 3.7, "harmonic_mean": 3.6}}}, "notes_on_the_results": {"notes_with_values_in_HSE06_unless_they_name_another_method": ["In the search for starts F_O–v_Ga(+1) had another spin within 0.1 eV, so its spin is undecided.", "This F_O–v_Ga(0) lies 0.10 eV above the lowest that was found at that charge, and so is metastable. The level between the two charges' lowest states is at 1.01 eV from the valence band's edge.", "In r²SCAN the range of the electron's barrier includes an extension from a point at which two orbitals seem to mix, which tends to be too high."]}, "run_times": ["HSE06 relaxation and search for lower electronic states in our DFT code, 4 runs (169 atoms): 29 to 60 s each on one H100.", "HSE06 in our DFT code: both charges' relaxations, the points of both curves, and the searches for lower electronic states (169 atoms): 235 s on one H100.", "HSE06 relaxation of the perfect supercell, and band edges in the primitive cell, in our DFT code (170 atoms): 19 s on one H200.", "HSE06 electron–phonon couplings with the band edges in our DFT code (169 atoms): 216 s on one H100.", "DD-r²SCAN in our DFT code: both charges' relaxations, the points of both curves, and the searches for lower electronic states (169 atoms): 383 s on one H100.", "DD-r²SCAN relaxation of the perfect supercell, and band edges in the primitive cell, in our DFT code (170 atoms): 23 s on one H200.", "HISS in our DFT code: both charges' relaxations, the points of both curves, and the searches for lower electronic states (169 atoms): 351 s on one H100.", "HISS relaxation of the perfect supercell, and band edges in the primitive cell, in our DFT code (170 atoms): 51 s on one H200.", "r²SCAN in our DFT code: both charges' relaxations, the points of both curves, and the searches for lower electronic states (169 atoms): 1,260 s on 32 vCPUs (Intel Xeon 6975P-C).", "r²SCAN relaxation of the perfect supercell, and band edges in the primitive cell, in our DFT code (170 atoms): 30 s on 32 vCPUs (AMD EPYC)."]}